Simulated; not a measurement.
{"formula": "Tl3Cd2SnF9", "space_group": "P-3m1", "property": "refractive index and optical absorption", "method": {"name": "r²SCAN by independent particles, moved to HSE06's gap, without excitons, local fields, phonons or spin–orbit coupling", "program": "dft", "known_error": "In our tests on 54 crystals with direct gaps over 1.2 eV, it missed the refractive index measured below the gap by 3% on average, while Abbe numbers were about a quarter too high, and absorption near the edge was often only half the measured."}, "notes": ["If p, d or f levels of Tl form a band edge, spin–orbit coupling mixes them, which can brighten a weak or forbidden transition, though not one that parity forbids, and can shrink the spread between polarisations.", "The onsets share the error of HSE06's gap. In our tests on ten halides of Tl or Pb, HSE06 without spin–orbit coupling missed the measured gap by 0.3 eV on average, either way.", "In our tests on five halides of Tl or Pb, HSE06's gap with the coupling was 0.4 to 1.0 eV narrower than the measured one.", "Coordinates of k are in the reciprocal axes of the conventional cell.", "The remaining notes are on the crystal's structure and ground state.", "Without spin–orbit coupling, the gap in r²SCAN of a halide of Tl or Pb is typically about 10% too narrow.", "With spin–orbit coupling a gap in r²SCAN is usually too narrow, so it needn't be nearer the real one than the gap without."], "caution": "Some of these results are doubtful; see the notes after them.", "values": {"refractive_index_at_long_wavelengths": 1.83, "electronic_permittivity": 3.36, "refractive_index_at_589_nm": 1.89, "refractive_index_at_589_nm_by_polarisation": {"across c": 1.9, "along c": 1.88}, "birefringence_at_long_wavelengths": 0.008, "birefringence_at_589_nm": 0.019, "abbe_number": 16, "onset_of_direct_absorption_at_1_per_μm_eV": 3.19, "onset_above_band_gap_eV": 0.01, "onset_of_direct_absorption_at_10_per_μm_eV": 3.52, "direct_absorption_at_589_nm_per_μm": 0, "efficiency_of_an_ideal_solar_cell_0.5_μm_thick_by_direct_absorption_percent": 2.8}, "structure": {"cell": {"a": 6.276, "c": 8.029}, "sites": [["Tl", "1a", 0, 0, 0], ["Tl", "2d", "1/3", "2/3", 0.2825], ["Cd", "2d", "1/3", "2/3", 0.8343], ["Sn", "1b", 0, 0, 0.5], ["F", "3e", 0.5, 0, 0], ["F", "6i", 0.1627, 0.8373, 0.6904]], "relaxed_in": "r²SCAN", "starting_structure": "a calculated one from the Alexandria database"}, "ground_state": {"method": "r²SCAN", "program": "dft", "energy_above_hull_meV_per_atom": 62, "magnetic_order": "none"}, "notes_on_the_results": {"notes": ["Every transition is moved up by 0.77 eV, which makes the least direct gap 3.19 eV, as in HSE06. That is also its band gap, to within 0.02 eV.", "The transition across r²SCAN's least direct gap, at a point near k = (0.31, 0.31, 0.5), is weak: its Kane energy 2|p|²/m is 0.32 eV, as a mean over polarisations (0.48 across c and 0.02 along c). The first transition at that point whose mean Kane energy is 1 eV or more lies 2.33 eV higher.", "Some polarisation reaches 1 per μm at 3.19 eV, and at 3.30 eV all of them do, a spread of 0.11 eV. By axis, it is first reached at 3.19 eV across c and 3.30 eV along c.", "Up to 10 eV, the mean ε₂, smoothed by 0.1 eV, has peaks of 1.5 at 3.6 eV, 4.5 at 7.4 eV and 3.8 at 8.9 eV.", "Sunlight (AM1.5G) offers 1.1 mA/cm² above the band gap of 3.18 eV, of which a film 500 nm thick on a mirror, with no reflection at its front, absorbs 1.1. With only the radiative loss of a perfect absorber with that gap, a film's efficiency would be 2.8%.", "Spin–orbit coupling, which is left out, narrows the least direct gap by 0.19 eV, and may move the onsets by as much."]}, "run_times": {"this_property": ["HSE06 single point with band energies (15 atoms, 36 k-points, bands at 3 k-points): 26 s on 16 vCPUs (Intel Xeon).", "r²SCAN single point with independent-particle optics (15 atoms, 72 k-points, 133 bands, k·p interpolation between the k-points): 54 s on 4 vCPUs (Intel Xeon).", "r²SCAN single point with independent-particle optics (15 atoms, 72 k-points, 1 k-point for the optics, 24 empty bands): 15 s on 4 vCPUs (Intel Xeon).", "Together these used 12 vCPU-minutes."]}}